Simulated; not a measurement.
{"formula": "RuP2", "space_group": "Pnnm", "property": "the band gap in LAK, TASK, mTASK or HLE17, semilocal stand-ins for a hybrid", "method": {"name": "a meta-GGA made for gaps, starting from the crystal as relaxed in r²SCAN", "program": "VASP 6.6.1", "settings": {"functional": "LAK"}, "run_in": "LAK", "in_general": "Each meta-GGA is self-consistent on the ground state's structure and magnetic order, without spin–orbit coupling. In our tests against measured gaps, mean errors for s–p semiconductors and wide-gap insulators were: TASK +0.1 and −0.5 eV, mTASK +0.4 and +0.5, LAK −0.2 and −2.4, HLE17 −0.3 and −1.7, and r²SCAN −0.6 and −2.5. All were low for oxides with empty d shells, and TASK averaged −0.7 in oxides and fluorides. VASP gives the levels, and our own scripts find the band edges. Any check in GPAW calls Libxc through a wrapper of our own for LAK and HLE17, and makes some of its PAW files afresh."}, "structure": {"cell": {"a": 5.116, "b": 5.902, "c": 2.896}, "sites": [["Ru", "2a", 0, 0, 0], ["P", "4g", 0.1628, 0.3736, 0]], "relaxed_in": "r²SCAN", "starting_structure": "a measured one from the Crystallography Open Database"}, "values": {"band_gap_in_LAK_in_eV": 0.76, "excess_of_the_least_direct_gap_over_the_band_gap_in_LAK_in_eV": 0.5}, "notes_on_the_results": {"notes": ["Band gap in LAK, by VASP, on the structure that r²SCAN gave: 0.76 eV, indirect, from a point near k = (0.5, 0.49, 0.14) to a point near k = (0, 0, 0.22). The least direct gap is 1.26 eV, at a point near k = (0, 0.26, 0.24). Here k is in the reciprocal axes of the conventional cell.", "Band gap in r²SCAN itself, by our DFT code in the ground state: 0.62 eV, indirect, from a point near k = (0.49, 0.5, 0.14) to a point near k = (0, 0, 0.22)."]}, "run_times": {"this_calculation": ["VASP, LAK ground state and band-edge search (6 atoms, 216 k-points): 99 s on 16 vCPUs (AMD EPYC)."]}}